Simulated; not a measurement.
{"formula": "Zr2Ir2Ge", "space_group": "C2/c", "property": "Mössbauer parameters", "of": {"nucleus": "193Ir"}, "method": {"name": "r²SCAN", "program": "dft", "known_error": "These runs use's own PAW data, which differ from the ground state's."}, "notes": ["Spin–orbit coupling is left out, which can move the gradients at and beside Ir. In our tests it moved some heavy elements' by next to nothing, and Bi's in Bi₂Se₃ by over half."], "values": {"sites": {"Ir": {"isomer_shift_mm_per_s": 1.06, "quadrupole_splitting_mm_per_s": 4.94, "Vzz_1e21_V_per_m2": 29.1, "asymmetry": 0.8, "Vzz_axis": "at 64° to its shortest bond (to Ge)"}}}, "structure": {"cell": {"a": 9.509, "b": 5.604, "c": 6.917, "beta": 107.27}, "sites": [["Zr", "8f", 0.1586, 0.1186, 0.1552], ["Ir", "8f", 0.1269, 0.3855, 0.48], ["Ge", "4e", 0, 0.7208, 0.25]], "relaxed_in": "r²SCAN", "starting_structure": "a calculated one from the Alexandria database"}, "ground_state": {"method": "r²SCAN", "program": "dft", "energy_above_hull_meV_per_atom": 80, "magnetic_order": "none"}, "notes_on_the_results": {"notes": ["The parameters are for atoms at rest. Velocities are for the γ ray of 73 keV. The splitting has the sign of eQVzz, for the ground level's tabulated quadrupole moment Q of +751 mb (Stone, IAEA, INDC(NDS)-0833, 2021).", "By Löwdin's projections in the DFT code, Ir's d orbitals hold 8.03 electrons, and dxy + dx²−y² − (dxz + dyz)/2 − dz² is −0.09, with z along the axis of Vzz. These counts move charge from anions to cations, so they compare only between sites with like neighbours, and to about 0.03 electron. A positive imbalance makes Vzz more positive, but uneven p orbitals, which aren't counted, often outweigh it.", "The isomer shift is against Ir metal, from the density at the nucleus by a straight line that is fitted to the measured shifts of 7 sites. So few sites make the known error itself unsure, and five of them are complex ions, which we calculated in salts of our own choice."]}, "run_times": {"this_property": ["r²SCAN single point with electric field gradients (10 atoms, 2,475 k-points): 88 s on 16 vCPUs (Intel Xeon).", "r²SCAN single point with electric field gradients on a coarser k-mesh as a check (10 atoms, 1,152 k-points): 3.8 min on 4 vCPUs (Intel Xeon).", "r²SCAN single point (10 atoms, 567 k-points): 19 s on 16 vCPUs (AMD EPYC).", "Together these used 44 vCPU-minutes."]}}